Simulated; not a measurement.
{"formula": "GaBO3", "space_group": "R-3c", "property": "the gap and the moments in a hybrid functional", "method": {"name": "a hybrid functional, starting from the crystal as relaxed in r²SCAN", "program": "dft", "settings": {"hybrid": "B3LYP"}, "run_in": "B3LYP", "as_run": ["The DFT code calculated the crystal as relaxed in r²SCAN, with no atom moved, in B3LYP, which has 20% exact exchange at every range, with parameters fitted to molecules."], "in_general": "Bands and any moments are made self-consistent in the hybrid from the ground state's magnetic order, with atoms held and without spin–orbit coupling. The less a crystal screens, the more exact exchange it needs. In our tests against 125 nonmagnetic solids' measured gaps, HSE06 was mostly nearer where PBE0 gave under 5 eV, which averaged 0.5 too wide. PBE0 was nearer above. Beyond 6.5 eV both fell short. The DFT code gives the levels and the moments, and our own scripts find the band edges among them."}, "notes": ["The DFT code calculated the crystal as relaxed in r²SCAN, with no atom moved, in B3LYP, which has 20% exact exchange at every range, with parameters fitted to molecules."], "values": {"band_gap_by_B3LYP_in_eV": 6.55}, "structure": {"cell": {"a": 4.572, "c": 14.198}, "sites": [["Ga", "6b", 0, 0, 0], ["B", "6a", 0, 0, 0.25], ["O", "18e", 0.301, 0, 0.25]], "relaxed_in": "r²SCAN", "starting_structure": "a measured one from the Crystallography Open Database"}, "notes_on_the_results": {"notes": ["Band gap (B3LYP): 6.55 eV, direct, at Γ. r²SCAN's own gap is 5.03 eV, and direct."]}, "run_times": {"this_calculation": ["B3LYP single point with band energies (10 atoms, 4×4×4 k-mesh, bands at 1 k-point): 10 s on 16 vCPUs (Intel Xeon)."]}}